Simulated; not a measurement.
{"formula": "Sc2HfIr", "space_group": "Cmcm", "property": "Mössbauer parameters", "of": {"nucleus": "193Ir"}, "method": {"name": "r²SCAN", "program": "dft", "known_error": "These runs use's own PAW data, which differ from the ground state's."}, "notes": ["Spin–orbit coupling is left out, which can move the gradients at and beside Hf and Ir. In our tests it moved some heavy elements' by next to nothing, and Bi's in Bi₂Se₃ by over half."], "structure": {"cell": {"a": 3.44, "b": 11.072, "c": 8.804}, "sites": [["Sc", "8f", 0, 0.1356, 0.0644], ["Hf", "4c", 0, 0.4375, 0.25], ["Ir", "4c", 0, 0.7556, 0.25]], "relaxed_in": "r²SCAN", "starting_structure": "a calculated one from the Alexandria database"}, "values": {"sites": {"Ir": {"isomer_shift_mm_per_s": 2.6, "quadrupole_splitting_mm_per_s": 5.19, "Vzz_1e21_V_per_m2": 33.4, "asymmetry": 0.19, "Vzz_axis": "along a"}}}, "ground_state": {"method": "r²SCAN", "program": "dft", "energy_above_hull_meV_per_atom": 109, "magnetic_order": "none"}, "notes_on_the_results": {"notes": ["The parameters are for atoms at rest. Velocities are for the γ ray of 73 keV. The splitting has the sign of eQVzz, for the ground level's tabulated quadrupole moment Q of +751 mb (Stone, IAEA, INDC(NDS)-0833, 2021).", "By Löwdin's projections in the DFT code, Ir's d orbitals hold 8.09 electrons, and dxy + dx²−y² − (dxz + dyz)/2 − dz² is −0.01, with z along the axis of Vzz. These counts move charge from anions to cations, so they compare only between sites with like neighbours, and to about 0.03 electron. A positive imbalance makes Vzz more positive, but uneven p orbitals, which aren't counted, often outweigh it.", "The isomer shift is against Ir metal, from the density at the nucleus by a straight line that is fitted to the measured shifts of 7 sites. So few sites make the known error itself unsure, and five of them are complex ions, which we calculated in salts of our own choice."]}, "run_times": {"this_property": ["r²SCAN single point with electric field gradients (8 atoms, 2,304 k-points): 3.7 min on 4 vCPUs (Intel Xeon).", "r²SCAN single point with electric field gradients on a coarser k-mesh as a check (8 atoms, 1,176 k-points): 2.5 min on 4 vCPUs (Intel Xeon).", "r²SCAN single point (8 atoms, 576 k-points): 58 s on 4 vCPUs (Intel Xeon).", "Together these used 29 vCPU-minutes."]}}